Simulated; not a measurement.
{"formula": "RhP3", "space_group": "Im-3", "property": "relaxed structure and formation energy", "method": {"name": "r²SCAN", "program": "dft", "known_error": "On compounds other than oxides and halides in our tests, it missed measured formation enthalpies by 0.06 eV per atom and volumes by 1.6% on average. Its competing phases and elements may have used any of our builds. Put on one zero, their energies agreed within 0.13 meV per atom in nine of ten, but about one magnetic run in fifty ended in another state."}, "notes": ["A learned potential took the relaxation's first steps, and DFT finished it. No distortion of lower symmetry was looked for, except any that an order of spins or orbitals brings, so the crystal may be unstable against one.", "The hull is built from a list of measured and predicted phases of these elements, in the same method. Most of those were relaxed by a learned potential and then loosely by DFT, which in a few left the potential's cell as it was.", "In our tests the cohesive energies of 22 transition metals missed by 0.4 eV per atom on average, and a compound carries its elements' errors in proportion.", "The formation energy is relative to fcc Rh and black P (measured enthalpies usually start from red P or else from white P, which lies higher).", "Our list of phases has no other structure of this formula, so none was compared."], "caution": "Some of these results are doubtful; see the notes after them.", "structure": {"cell": {"a": 8.026}, "sites": [["Rh", "8c", 0.25, 0.25, 0.25], ["P", "24g", 0, 0.1396, 0.355]], "relaxed_in": "r²SCAN", "before_relaxation": {"source": "a calculated one from the Materials Project", "space_group": "Im-3", "cell": {"a": 8.02}, "sites": [["Rh", "8c", 0.25, 0.25, 0.25], ["P", "24g", 0, 0.1392, 0.3552]]}}, "values": {"formation_energy_eV_per_atom": -0.667, "energy_above_hull_meV_per_atom": 0, "cohesive_energy_eV_per_atom": 4.57, "band_gap_eV": 0.0, "states_at_fermi_level_per_eV_per_atom": 0.05, "unenhanced_sommerfeld_coefficient_mJ_per_K2_per_mol_of_atoms": 0.12, "density_g_per_cm3": 5.03, "volume_Å3_per_atom": 16.16, "magnetic_order": "none", "dimensions_of_bonding": 3, "is_polar": false, "nearest_neighbours_Å": {"P–P": 2.24, "Rh–P": 2.35}, "neighbours": {"Rh": "6 P at 2.35 Å [RhP₆ octahedron, angles 83 to 97°]", "P": "2 P at 2.24 and 2.33 Å and 2 Rh at 2.35 Å"}, "lowest_mixture_of_other_formulas": [{"formula": "RhP2", "space_group": "P2_1/c", "share_of_atoms": 0.75, "formation_energy_eV_per_atom": -0.741, "structure_is_from": "the Materials Project"}, {"formula": "P", "share_of_atoms": 0.25}], "energy_above_that_mixture_meV_per_atom": -112}, "measured": ["Measured: density 5.05 g/cm³ (skutterudite, 298 K, X-ray density)."], "notes_on_the_results": {"notes": ["The states at the Fermi level are averaged over about 0.1 eV. Its bands overlap so little that this average may be what gives it most of them, so they and the Sommerfeld coefficient are only rough.", "Through its 6 P, Rh shares corners with 6 Rh (Rh–P–Rh 117°).", "The relaxed crystal is itself among the listed phases, one from the Materials Project, and the Materials Project or the COD lists a sample in its space group.", "No moments survive from a start with parallel spins.", "It has no gap, as the valence and conduction bands overlap, by at least 0.17 eV.", "Its bands, in r²SCAN, touch or overlap only slightly, and that functional can close a real gap."]}, "run_times": {"relaxation_and_ground_state": ["r²SCAN single point, 4 runs (16 atoms): from 6 s (5×5×5 k-mesh, light settings) to 11 s (7×7×7 k-mesh) on 4 vCPUs (AMD EPYC), summing to 35 s.", "r²SCAN relaxation (16 atoms, 6×6×6 k-mesh, 4 steps): 8 s on 16 vCPUs (AMD EPYC).", "r²SCAN single point with band energies, 2 runs (16 atoms, 6×6×6 k-mesh): 8 s (bands at 57 k-points) and 12 s (bands at 166 k-points) on 16 vCPUs (AMD EPYC).", "r²SCAN single point with band energies, 2 runs (16 atoms, 6×6×6 k-mesh): 11 s (bands at 15 k-points) and 12 s (bands at 17 k-points) on 4 vCPUs (AMD EPYC).", "Together these used 11 vCPU-minutes."]}}